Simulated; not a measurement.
{"material": "amorphous SiO₂/largely crystalline HfO₂ with an oxide layer of 75% La and 25% Sn", "family": "dipole layers between amorphous silica and largely crystalline hafnia", "design": {"dopant": "Sn", "codopant": "La", "share": 75}, "added_cations_1e14_per_cm2": {"La": 5.44, "Sn": 1.81}, "method": "Learned potentials made this structure. NEP89 quenched the two films, and PET-MAD relaxed them, and then, with every mass set to 25 u, melted the middle of the stack at 5000 K, held it at 3200 K for 4.5 ps, cooled it to 1400 K in 9 ps and then to 100 K, and relaxed it. r²SCAN at 500 eV (PAW, Γ point, dipole correction) then relaxed it for up to 12 steps, towards 0.12 eV/Å. Atoms tagged 0 stayed where the potentials put them, and those tagged 2 moved as one body. The undoped stacks' and crystalline oxides' values were calculated beforehand in the DFT code, with the same PAW files. A threshold shift is the vacuum step of a blank, which is the same stack with a layer of HfO₂, less this stack's.", "check_against_measurements": "This method missed its check: for six elements, differences between mean shifts were 0.32 V off, where 0.25 was allowed and predicting no change gives 0.44. That supports a large change's direction, and not its size. The other quantities are unchecked. No measured shift was compared for Sn.", "limits": "There is no silicon channel, gate metal or fixed charge, and the layer was put at the interface by hand. The potentials have no explicit long-range electrostatics. PET-MAD's energies favour large dipoles more than r²SCAN's do, so it probably exaggerates differences between layers. The slab's free faces can set its gap. The melt's height is fixed by an assumed volume for each oxide, which the added thickness mostly repeats.", "note": "This is one small glass. Its step scatters from glass to glass by 0.6 to 1.2 V, depending on the layer, so only the mean of many is a prediction. A state's shares are as the DFT code divides it among the atoms, and another division would give other shares.", "zero_of_the_shifts": "The blank only adds HfO₂ to HfO₂, which should shift nothing, yet its vacuum step lies 0.26 ± 0.05 V from that of the stack with no layer, for an unknown cause. So the zero of these shifts is unsure by about that much, and those from the blank were mostly more negative than the measured ones.", "threshold_shift_of_all_cells_V": {"mean": -0.511, "standard_error": 0.065, "cells": 123, "mean_from_the_stack_with_no_layer": -0.237}, "r2SCAN": {"vacuum_step_hafnia_less_silica_eV": -0.73, "slab_gap_eV": 3.622, "highest_filled_state_shares": {"O": 0.95, "Si": 0.0, "Hf": 0.03, "La": 0.02, "Sn": 0.01}, "lowest_empty_state_shares": {"O": 0.61, "Si": 0.01, "Hf": 0.05, "La": 0.07, "Sn": 0.27}, "threshold_shift_V": -0.763, "largest_force_left_eV_per_angstrom": 0.105, "dopants": {"La": {"effective_coordination_number": 5.01, "oxygen_bond_angstrom": 2.402, "share_of_its_oxygens_on_Si": 0.24, "share_of_its_oxygens_on_Hf": 0.76}, "Sn": {"effective_coordination_number": 3.97, "oxygen_bond_angstrom": 1.952, "share_of_its_oxygens_on_Si": 0.0, "share_of_its_oxygens_on_Hf": 0.57}}, "Si_O_Si_bridges": 44, "oxygens_on_one_Si": 8, "O_O_bonds": 0}, "HSE06_on_that_structure": {"vacuum_step_hafnia_less_silica_eV": -0.812, "slab_gap_eV": 4.737}, "structure_from_the_learned_potentials": {"cell_angstrom": [10.5, 10.5, 30.0], "elements": "O Si Si O O Si Si O O Si O O Si O O O O O Si O O O O O O O O O Si O O Si O O O Si Si O O O Si O O O Si O O Si O O Si Si Si O Si O O O O Si O O Si Si Si O Si Si O O O O Hf Hf O Hf Hf O O O Hf Hf O O O O O O O O O O Hf O O O Hf Hf Hf O O O O O O Hf O Hf O O O O O O O O O Hf Hf Hf O O O Hf O O O Hf O O Hf Hf Hf O O Hf O O Hf O O Hf O Hf La O O Sn O O La O O O La O O O Sn La O O La O La", "tags": "100010111110100100110000101010101110111100001000010111000110101000100110121112112212122212122221121221112221121211222221211111121211212222111122111111111111111111111", "positions_angstrom": [[10.3, 0.198, 10.071], [2.773, 7.508, 6.345], [5.548, 6.995, 7.149], [3.584, 1.217, 8.09], [2.316, 2.355, 10.145], [3.217, 6.475, 8.856], [10.157, 5.188, 10.918], [0.595, 1.627, 12.114], [3.587, 0.182, 10.659], [4.452, 10.139, 11.923], [7.625, 2.57, 9.554], [2.497, 7.604, 7.945], [4.57, 10.272, 14.868], [8.548, 8.969, 6.187], [0.393, 4.509, 6.924], [5.863, 3.077, 15.684], [6.854, 7.806, 7.661], [10.115, 5.268, 9.287], [3.616, 1.494, 9.685], [4.518, 8.519, 11.792], [9.142, 8.653, 8.758], [6.147, 5.694, 6.388], [2.276, 0.732, 5.958], [8.913, 0.657, 7.724], [0.842, 4.165, 11.341], [10.33, 0.14, 5.58], [4.772, 8.658, 15.14], [8.212, 4.478, 7.631], [10.154, 0.35, 11.681], [4.796, 1.503, 5.808], [8.868, 4.522, 11.642], [2.027, 4.667, 6.878], [3.109, 6.619, 10.444], [7.197, 3.013, 13.184], [4.942, 2.304, 10.114], [0.05, 9.358, 9.178], [6.133, 3.291, 9.681], [3.86, 10.491, 13.405], [5.929, 0.286, 11.914], [2.06, 7.79, 12.465], [6.69, 4.342, 7.088], [7.545, 0.778, 5.464], [4.416, 7.71, 6.193], [2.776, 3.269, 6.468], [7.394, 10.22, 11.471], [5.593, 3.934, 8.231], [2.401, 5.958, 5.91], [9.656, 5.201, 7.739], [9.346, 6.672, 7.128], [7.54, 8.767, 12.126], [8.824, 0.057, 6.192], [1.689, 2.792, 11.561], [0.685, 8.032, 11.662], [0.931, 8.374, 10.095], [1.202, 10.078, 6.285], [2.55, 5.073, 8.366], [4.798, 6.534, 8.51], [10.319, 6.65, 11.629], [2.618, 3.058, 12.842], [6.364, 1.635, 6.221], [6.331, 4.281, 10.963], [6.475, 1.238, 7.803], [7.383, 4.341, 12.25], [3.366, 1.736, 6.575], [7.773, 1.135, 8.787], [0.888, 9.844, 7.876], [3.49, 7.239, 11.9], [8.456, 7.984, 7.453], [6.737, 3.186, 5.976], [4.172, 6.203, 12.876], [7.468, 10.448, 9.851], [1.851, 8.677, 5.692], [4.387, 7.318, 16.771], [4.623, 2.235, 24.11], [8.031, 8.905, 18.575], [9.986, 4.118, 17.385], [5.405, 1.386, 17.122], [2.872, 1.087, 24.534], [0.633, 8.83, 15.294], [0.841, 2.92, 16.49], [2.87, 10.152, 23.007], [6.375, 10.151, 23.005], [4.834, 0.619, 18.91], [4.623, 3.488, 22.528], [2.158, 2.315, 19.635], [6.375, 8.778, 24.475], [9.873, 8.777, 24.486], [8.134, 8.74, 22.524], [9.873, 4.686, 20.957], [2.871, 6.339, 24.536], [6.034, 0.488, 14.979], [4.623, 0.763, 22.719], [9.87, 4.897, 23.011], [8.122, 6.016, 22.716], [6.374, 1.086, 24.533], [4.916, 3.103, 18.043], [8.056, 4.296, 20.068], [4.622, 7.486, 24.107], [1.171, 3.94, 20.178], [1.115, 8.74, 22.524], [8.125, 3.49, 22.526], [4.58, 5.419, 15.662], [7.378, 1.317, 17.056], [1.495, 9.46, 18.584], [1.122, 0.767, 22.718], [2.869, 4.899, 23.014], [4.621, 6.013, 22.72], [1.453, 8.856, 20.353], [3.134, 7.625, 20.288], [6.374, 3.528, 24.481], [0.861, 5.352, 14.627], [8.125, 0.766, 22.715], [5.927, 7.594, 20.43], [7.783, 4.734, 17.987], [1.122, 3.488, 22.531], [2.868, 8.779, 24.475], [6.372, 6.338, 24.534], [8.125, 2.233, 24.109], [6.372, 4.9, 23.01], [4.524, 6.139, 20.289], [4.624, 8.738, 22.524], [10.063, 0.434, 17.421], [2.996, 4.769, 20.838], [8.146, 7.101, 17.608], [6.519, 10.015, 20.821], [6.161, 4.871, 20.832], [9.646, 3.023, 19.044], [8.124, 7.486, 24.106], [9.825, 6.256, 16.876], [9.868, 3.526, 24.485], [5.855, 4.63, 17.054], [7.6, 2.09, 15.005], [1.119, 7.487, 24.108], [4.71, 5.792, 18.356], [9.869, 6.334, 24.536], [9.873, 10.148, 23.009], [9.872, 1.082, 24.536], [1.12, 6.014, 22.72], [4.709, 9.29, 20.023], [2.483, 7.165, 16.748], [7.102, 2.538, 19.95], [7.894, 8.306, 20.487], [2.872, 3.528, 24.486], [1.122, 2.233, 24.113], [6.76, 7.685, 13.968], [0.026, 9.384, 12.314], [8.612, 0.688, 12.013], [0.868, 6.932, 15.744], [9.845, 9.498, 20.737], [3.771, 0.552, 16.078], [1.832, 1.015, 17.746], [2.913, 10.131, 20.878], [9.236, 0.927, 14.652], [4.749, 8.625, 18.171], [0.356, 3.214, 14.326], [8.849, 3.536, 15.611], [0.965, 4.889, 18.517], [8.294, 8.402, 15.798], [9.572, 9.896, 15.849], [4.692, 2.534, 20.327], [8.362, 6.562, 19.647], [6.889, 5.538, 13.21], [4.606, 4.197, 13.742], [6.516, 6.663, 16.586], [8.481, 0.85, 19.145]]}, "structure_after_r2SCAN": {"cell_angstrom": [10.5, 10.5, 30.0], "elements": "O Si Si O O Si Si O O Si O O Si O O O O O Si O O O O O O O O O Si O O Si O O O Si Si O O O Si O O O Si O O Si O O Si Si Si O Si O O O O Si O O Si Si Si O Si Si O O O O Hf Hf O Hf Hf O O O Hf Hf O O O O O O O O O O Hf O O O Hf Hf Hf O O O O O O Hf O Hf O O O O O O O O O Hf Hf Hf O O O Hf O O O Hf O O Hf Hf Hf O O Hf O O Hf O O Hf O Hf La O O Sn O O La O O O La O O O Sn La O O La O La", "tags": "100010111110100100110000101010101110111100001000010111000110101000100110121112112212122212122221121221112221121211222221211111121211212222111122111111111111111111111", "positions_angstrom": [[10.277, 0.208, 10.036], [2.773, 7.508, 6.345], [5.548, 6.995, 7.149], [3.584, 1.217, 8.09], [2.278, 2.391, 10.096], [3.217, 6.475, 8.856], [10.128, 5.202, 10.915], [0.537, 1.64, 12.05], [3.55, 0.198, 10.564], [4.394, 10.18, 11.84], [7.613, 2.565, 9.556], [2.497, 7.604, 7.945], [4.343, 10.316, 14.739], [8.548, 8.969, 6.187], [0.393, 4.509, 6.924], [5.686, 3.142, 15.494], [6.854, 7.806, 7.661], [10.115, 5.268, 9.287], [3.591, 1.541, 9.664], [4.47, 8.566, 11.707], [9.142, 8.653, 8.758], [6.147, 5.694, 6.388], [2.276, 0.732, 5.958], [8.913, 0.657, 7.724], [0.81, 4.179, 11.33], [10.33, 0.14, 5.58], [4.5, 8.706, 14.982], [8.212, 4.478, 7.631], [10.102, 0.353, 11.642], [4.796, 1.503, 5.808], [8.848, 4.512, 11.633], [2.027, 4.667, 6.878], [3.089, 6.607, 10.441], [7.078, 2.982, 13.026], [4.909, 2.35, 10.126], [0.05, 9.358, 9.178], [6.125, 3.301, 9.671], [3.696, 10.568, 13.254], [5.883, 0.295, 11.873], [2.031, 7.794, 12.457], [6.69, 4.342, 7.088], [7.545, 0.778, 5.464], [4.416, 7.71, 6.193], [2.776, 3.269, 6.468], [7.342, 10.209, 11.422], [5.593, 3.934, 8.231], [2.401, 5.958, 5.91], [9.656, 5.201, 7.739], [9.346, 6.672, 7.128], [7.482, 8.75, 12.037], [8.824, 0.057, 6.192], [1.638, 2.793, 11.516], [0.658, 8.042, 11.649], [0.94, 8.381, 10.086], [1.202, 10.078, 6.285], [2.55, 5.073, 8.366], [4.798, 6.534, 8.51], [10.285, 6.67, 11.597], [2.57, 3.045, 12.788], [6.364, 1.635, 6.221], [6.326, 4.366, 10.875], [6.475, 1.238, 7.803], [7.334, 4.35, 12.193], [3.366, 1.736, 6.575], [7.773, 1.135, 8.787], [0.888, 9.844, 7.876], [3.465, 7.284, 11.872], [8.456, 7.984, 7.453], [6.737, 3.186, 5.976], [4.24, 6.314, 12.84], [7.423, 10.432, 9.806], [1.851, 8.677, 5.692], [4.132, 7.36, 16.593], [4.42, 2.372, 23.863], [7.81, 8.969, 18.358], [9.759, 4.178, 17.199], [5.184, 1.453, 16.927], [2.669, 1.223, 24.287], [0.361, 8.86, 15.117], [0.631, 2.978, 16.304], [2.667, 10.289, 22.76], [6.172, 10.288, 22.758], [4.607, 0.69, 18.694], [4.42, 3.624, 22.281], [1.919, 2.417, 19.446], [6.172, 8.915, 24.228], [9.67, 8.914, 24.239], [7.931, 8.876, 22.276], [9.669, 4.832, 20.714], [2.668, 6.476, 24.288], [5.806, 0.524, 14.882], [4.42, 0.9, 22.472], [9.667, 5.034, 22.764], [7.919, 6.152, 22.468], [6.171, 1.223, 24.286], [4.622, 3.159, 17.805], [7.833, 4.407, 19.864], [4.419, 7.622, 23.86], [0.962, 4.061, 19.958], [0.912, 8.876, 22.276], [7.922, 3.626, 22.279], [4.313, 5.424, 15.513], [7.16, 1.402, 16.903], [1.293, 9.507, 18.338], [0.919, 0.903, 22.471], [2.666, 5.035, 22.766], [4.418, 6.15, 22.473], [1.248, 8.953, 20.12], [2.912, 7.725, 20.098], [6.171, 3.664, 24.234], [0.583, 5.448, 14.407], [7.922, 0.903, 22.468], [5.714, 7.704, 20.211], [7.535, 4.822, 17.766], [0.918, 3.625, 22.284], [2.665, 8.915, 24.228], [6.169, 6.474, 24.287], [7.922, 2.37, 23.862], [6.169, 5.036, 22.763], [4.311, 6.26, 20.082], [4.421, 8.875, 22.276], [9.838, 0.499, 17.278], [2.78, 4.883, 20.599], [7.878, 7.157, 17.393], [6.324, 10.129, 20.576], [5.951, 4.996, 20.602], [9.408, 3.116, 18.851], [7.921, 7.622, 23.859], [9.574, 6.315, 16.7], [9.665, 3.662, 24.238], [5.601, 4.688, 16.881], [7.436, 2.113, 14.888], [0.916, 7.623, 23.861], [4.481, 5.862, 18.166], [9.666, 6.47, 24.289], [9.67, 10.284, 22.762], [9.669, 1.219, 24.289], [0.917, 6.151, 22.473], [4.49, 9.392, 19.814], [2.231, 7.193, 16.567], [6.84, 2.661, 19.716], [7.679, 8.387, 20.263], [2.669, 3.665, 24.239], [0.919, 2.369, 23.866], [6.515, 7.68, 13.812], [-0.005, 9.398, 12.274], [8.56, 0.684, 11.942], [0.613, 6.978, 15.582], [9.626, 9.632, 20.504], [3.517, 0.624, 15.906], [1.622, 1.097, 17.572], [2.695, 10.254, 20.628], [9.033, 0.938, 14.528], [4.496, 8.672, 17.982], [0.158, 3.288, 14.157], [8.659, 3.586, 15.421], [0.757, 4.964, 18.273], [8.042, 8.448, 15.638], [9.333, 9.922, 15.747], [4.436, 2.631, 20.108], [8.109, 6.63, 19.438], [6.859, 5.523, 13.17], [4.506, 4.198, 13.615], [6.244, 6.723, 16.365], [8.233, 0.929, 19.006]]}, "run_times": ["melt and quench of 2 cells with the learned potential PET-MAD, 64 runs (165 atoms): 2,073 to 5,273 s each on 4 vCPUs (AMD EPYC, Intel Xeon).", "r²SCAN relaxation, 128 runs (165 atoms): 131 to 2,076 s each on 16 vCPUs (AMD EPYC, Intel Xeon).", "HSE06 single point, 4 runs (165 atoms): 405 to 463 s each on 16 vCPUs (AMD EPYC)."]}